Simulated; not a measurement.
{"formula": "Mn3AlC", "space_group": "Pm-3m", "property": "surface energy and work function", "of": {"face": "(1 1 1)", "terminations": ["Mn3Al, with C at 1.15 Å beneath it as cut", "C, with Mn3Al at 1.15 Å beneath it as cut"]}, "method": {"name": "r²SCAN on a slab", "program": "dft", "known_error": "In our r²SCAN tests on four faces of Fe and Ni, work functions were 0.25 to 1.0 eV too low, and Fe's mean surface energy matched measurement; other magnets' are untested."}, "notes": ["The slab was started in the crystal's magnetic order, and no other was tried at the face.", "The surface stress is rough: in our test on one face of a metal, it went from 0.8 to 1.9 N/m with the mesh and the thickness.", "The moments are sizes, for each element's outermost atoms, however deep those lie. Each is within a sphere whose radius is about 0.4 of its atom's shortest bond, so a change in that bond at the face changes the value by that alone.", "The slab's two sides differ, so its energy and stress are their means, and any pair of numbers is in the order of the terminations.", "The slab is bare and stoichiometric. A learned potential (PET-OMat) chose its cut and starting positions, from which r²SCAN relaxed it, with its middle held. A reconstruction may have been missed, and no other thickness was tried.", "The remaining notes are on the crystal's structure and ground state.", "A non-collinear magnetic order, of which none was calculated, may be lower.", "r²SCAN can give a metal moments that are too large, or that the real one lacks, and can choose the wrong order."], "caution": "The crystal's structure or ground state is in some doubt; see the notes after the results.", "values": {"mean_surface_energy_J_per_m2": 2.13, "work_function_eV": [4.38, 5.06], "mean_tensile_surface_stress_averaged_over_directions_N_per_m": 1.2, "outer_atoms_move_out_from_slab_middle_A": [{"Al": 0.0, "Mn": 0.02}, {"C": -0.13}], "moment_within_spheres_of_topmost_atoms_μB": [{"Mn": 3.3}, {"Mn": {"least": 2.58, "greatest": 2.99}}], "their_moment_within_spheres_in_the_crystal_μB": [{"Mn": {"least": 2.57, "greatest": 2.96}}, {"Mn": {"least": 2.57, "greatest": 2.96}}]}, "structure": {"cell": {"a": 3.958}, "sites": [["Mn", "3c", 0, 0.5, 0.5], ["Al", "1a", 0, 0, 0], ["C", "1b", 0.5, 0.5, 0.5]], "relaxed_in": "r²SCAN", "starting_structure": "a calculated one from the Materials Project", "slab": {"atoms": 50, "thickness_A": 11.4, "surface_cell": {"a": 5.65, "b": 9.61, "gamma": 90.0}}}, "ground_state": {"method": "r²SCAN", "program": "dft", "energy_above_hull_meV_per_atom": 0, "magnetic_order": "antiferromagnetic"}, "notes_on_the_results": {"notes": ["The cut breaks 22.1 Mn–Al (2.76 to 2.82 Å), 22.1 Mn–Mn (2.78 to 2.82 Å) and 11.1 Mn–C (1.94 to 2.00 Å) bonds per nm², for the two new faces together.", "Another cut of this face gives 2.04 J/m², as the mean of its two sides.", "The remaining notes are on the crystal's structure and ground state.", "In its magnetic order, a distortion strains the crystal by up to 1.8% and shifts atoms by up to 0.03 Å, which is averaged out in the structure that is given."]}, "run_times": {"this_property": ["The learned potential PET-OMat, first guess at the structure, which DFT may not use (10 atoms): 8 s on 4 vCPUs (Intel Xeon).", "The learned potential PET-OMat, screening and relaxations of candidate slabs, 3 runs (at most 96 atoms): from 39 s (1 face) to 2.5 min (7 faces) on 16 vCPUs (AMD EPYC), summing to 3.9 min.", "r²SCAN relaxation in a fixed cell, 6 runs (spin-polarised, cell with vacuum): from 37 s (20 atoms, 100 k-points, 5 steps) to 2.2 min (50 atoms, 28 k-points, 6 steps) on 16 vCPUs (AMD EPYC), summing to 8.4 min.", "r²SCAN single point, 9 runs (spin-polarised): from 13 s (10 atoms, 1,764 k-points) to 2.5 min (50 atoms, 60 k-points, cell with vacuum) on 16 vCPUs (AMD EPYC), summing to 10 min.", "Together these used 6.0 vCPU-hours.", "These runs were for 6 cuts of its faces together."]}}